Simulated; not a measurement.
{"formula": "FeP2", "space_group": "Pnnm", "property": "point defect", "of": {"defect": "O on P's site"}, "method": {"name": "r²SCAN supercell at one k-point, searched from several starting structures in PBEsol, corrected for its size, and set against HSE06's band edges", "program": "VASP 6.6.1, with our DFT code for the band edges and the permittivity, and pydefect 0.10.1 for the correction"}, "notes": ["Charges from +1 to −1 were calculated, in a supercell of 72 atoms whose images lie 9.9 Å apart. There, at one mean-value k-point, away from Γ, VASP relaxed eleven defect structures with PBEsol, and then, with r²SCAN, the best at each charge that the defect held. A relaxation stops, often at its first step in the second functional, once it is predicted to gain under 4 meV more in the first or 8 meV in the second, and that gain is counted. One that runs out of steps may have up to 50 meV left. The size correction (after Kumagai and Oba) uses a static permittivity of 27 to 37 by axis.", "O₂ is taken as no richer than at 1000 K and 1 bar, and all else is at 0 K.", "Only the nearest neighbours are listed, so longer bonds may be left out. HSE06 may make the gap of a non-magnetic compound of Fe far too wide, as it does pyrite's by over 1 eV, so levels may lie nearer one edge or both than is given. The edges' error also passes into the formation energies of charged states, and of those with a shallow or localised carrier."], "caution": "Some of these results are doubtful; see the notes after them.", "values": {"host_band_gap_eV": 1.57, "stable_charges": null, "transition_levels": [{"charges": "+1/0", "above_valence_band_eV": null, "below_conduction_band_eV": null}], "formation_energy_with_fermi_level_at_valence_band_top_eV": {"+1": 1.83, "0": null}, "formation_energy_with_fermi_level_in_mid_gap_eV": 2.61, "growth_for_these_energies": {"favours_the_defect": "most", "chemical_potentials_from_elements_at_0_K_eV": {"O": -3.0, "P": -0.4}, "in_equilibrium_with": ["solid FeP from the Materials Project", "solid FeP₂O₆ from the Materials Project"]}}, "structure": {"cell": {"a": 4.928, "b": 5.633, "c": 2.718}, "sites": [["Fe", "2a", 0, 0, 0], ["P", "4g", 0.1713, 0.3692, 0]], "relaxed_in": "r²SCAN", "starting_structure": "a calculated one from the Materials Project"}, "ground_state": {"method": "r²SCAN", "program": "our DFT code", "energy_above_hull_meV_per_atom": 0, "magnetic_order": "none"}, "notes_on_the_results": {"notes": ["Aligned by the mean electrostatic potential, HSE06's valence-band top lies 0.52 eV below r²SCAN's, and its conduction-band bottom 0.40 eV above r²SCAN's, whose gap is 0.65 eV with the supercell's settings. Unless it is said below, a deep level stays put while those edges move, so its depth changes by that edge's shift.", "The level (+1/0) isn't settled: at a charge of 0, not every starting structure settled in the search for a distortion that traps its electron. Whatever that state's energy, the charges +1 and −1 cross 1.03 eV above the valence-band top and 0.54 eV below the conduction-band bottom, so the donor level is at least that deep.", "At a charge of +1, it has 3 P at 1.80 to 2.81 Å and 2 Fe at 2.09 Å, where P had 3 Fe at 2.24 Å and 3 P at 2.24 to 2.72 Å (of which 1 Fe is now 2.59 Å away), and lies 0.3 Å off the site. At a charge of −1, it has 3 P at 1.64 to 2.79 Å and 1 Fe at 2.38 Å, where P had 3 Fe at 2.24 Å and 3 P at 2.24 to 2.72 Å (of which 2 Fe are now 2.50 Å away), and lies 0.4 Å off the site.", "Not every starting structure settled in the search for a distortion that traps an electron at a charge of +1, so a lower state at a charge of 0 may have been missed.", "These further numbers aren't settled. A state at a charge of 0 isn't counted, since a carrier might trap itself more deeply. If it is counted, then by r²SCAN's own states, at +1, 0 and −1, (+1/0) lies 0.76 eV below the conduction-band bottom, and (0/−1) lies 0.31 eV below the conduction-band bottom.", "Whether a charge more negative than 0 is stable isn't known, since that turns on an energy that this method can't give.", "These numbers aren't settled, and are only for information. The charges that came out stable are +1 and −1. With the Fermi level at the valence-band top, the formation energy came out at 3.38 eV or less at a charge of 0 and 3.90 eV at −1. A bound isn't a run's energy, but that of the next charge with a weakly bound carrier added. Counted from the valence-band top, the runs put the level (+1/−1) at 1.03 eV.", "The remaining notes are on the crystal's structure and ground state.", "At its size, the gap in r²SCAN is typically 20 to 40% too narrow, by our tests, and can be under half the real one."], "on_the_method": {"known_error": "Twenty donors' levels were 0.15 eV from measured ones on average, but the seven deeper than 0.1 eV were 0.4 off and the worst 1.4; formation energies were 0.5 eV off for Schottky and Frenkel pairs, nearly all in halides, and a like calculation of neutral oxygen vacancies was 0.8 eV off."}}, "run_times": {"this_property": ["Our DFT code, r²SCAN single point (6 atoms, 108 k-points): 5 s on 4 vCPUs (AMD EPYC).", "Our DFT code, HSE06 single point with band energies (6 atoms, 250 k-points, bands at 5 k-points): 66 s on 16 vCPUs (AMD EPYC).", "Our DFT code, r²SCAN single point with band energies (6 atoms, 270 k-points, bands at 4 k-points): 5 s on 4 vCPUs (AMD EPYC).", "Our DFT code, r²SCAN DFPT Γ-point phonons, permittivity and Born charges with their ground state (6 atoms, 320 k-points, further k-points of its own for the field's response): 24 s on 16 vCPUs (AMD EPYC).", "pydefect, finite-size charge corrections, 10 runs: 2 s each on 4 vCPUs (AMD EPYC), summing to 20 s.", "Its runs, timed or not, include those on the perfect crystal, and any on an element, but not those behind its hull of competing phases."]}}